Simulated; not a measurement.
{"formula": "C16H28CoN2O8", "space_group": "P-1", "property": "orbital make-up of the electronic states", "method": {"name": "r²SCAN+rVV10, with Löwdin's projections of the states", "program": "our DFT code", "known_error": "In our tests on 61 crystals, our DFT code and VASP agreed within 0.05 eV on a centre and 1 point on a share nine times in ten, but another choice of orbitals often changes a share by 10 to 60% of itself, and typically moves a centre by 0.1 eV, or by 0.3 for an early metal's d and 0.7 for a metal's p."}, "notes": ["Our DFT code projects the states on free atoms' orbitals, made orthogonal by Löwdin's method, and our own script averages over energy, so counts and shares are approximate.", "The remaining notes are on the crystal's structure and ground state.", "Without a U, the gap in r²SCAN+rVV10 of a compound with moments on an open d shell can be several times too narrow.", "r²SCAN+rVV10 can choose the wrong magnetic order, or give one to a crystal that really has none."], "caution": "The crystal's structure or ground state is in some doubt; see the notes after the results.", "structure": {"cell": {"a": 6.855, "b": 7.439, "c": 9.043, "alpha": 79.68, "beta": 69.39, "gamma": 86.24}, "sites": [["N", "2i", 0.0575, 0.1115, 0.1839], ["H", "2i", 0.0302, 0.3942, 0.1111], ["H", "2i", 0.0639, 0.4921, 0.6305], ["H", "2i", 0.1452, 0.7461, 0.1919], ["H", "2i", 0.1493, 0.7602, 0.6268], ["H", "2i", 0.1899, 0.0507, 0.3656], ["H", "2i", 0.2019, 0.9909, 0.6177], ["H", "2i", 0.2342, 0.3326, 0.1899], ["H", "2i", 0.2672, 0.4281, 0.4618], ["H", "2i", 0.2755, 0.7247, 0.3316], ["H", "2i", 0.3553, 0.0183, 0.1734], ["H", "2i", 0.3816, 0.4333, 0.9019], ["H", "2i", 0.3971, 0.1988, 0.6407], ["H", "2i", 0.4064, 0.4311, 0.6634], ["H", "2i", 0.4235, 0.1931, 0.9395], ["Co", "1a", 0, 0, 0], ["C", "2i", 0.1491, 0.7968, 0.297], ["C", "2i", 0.1518, 0.8624, 0.6992], ["C", "2i", 0.1542, 0.2949, 0.1141], ["C", "2i", 0.1642, 0.3794, 0.5839], ["C", "2i", 0.1961, 0.9984, 0.2583], ["C", "2i", 0.3103, 0.8106, 0.7829], ["C", "2i", 0.3025, 0.317, 0.6817], ["C", "2i", 0.3045, 0.3001, 0.9464], ["O", "2i", 0.0427, 0.2393, 0.5723], ["O", "2i", 0.1838, 0.2746, 0.85], ["O", "2i", 0.2725, 0.8716, 0.9147], ["O", "2i", 0.4663, 0.7218, 0.7184]], "relaxed_in": "r²SCAN+rVV10", "starting_structure": "a measured one from the Crystallography Open Database"}, "values": {"filled_shells": null, "shares_of_the_band_edges_percent": null}, "ground_state": {"method": "r²SCAN+rVV10", "program": "our DFT code", "energy_above_hull_meV_per_atom": 199, "magnetic_order": "ferromagnetic", "kind_of_order_is_decided_in_this_method": false}, "notes_on_the_results": {"notes": ["A run for this analysis departs from the ground state's: the gap between the same k-points is 1.21 eV in place of 1.69. So one of the two isn't converged, or they are in different states. For that reason its figures, which follow, don't count as the crystal's values. Filled states per atom, of the shells that this analysis covers, with their centre, and in brackets their mean energies around the 10% and the 90% mark: N 2p, 3.4 electrons at −5.53 eV (−9.51 to −1.90); H 1s, 0.7 electrons at −6.29 eV (−10.55 to −3.03); Co 3d, 7.3 electrons at −2.09 eV (−4.76 to −0.09); C 2p, 2.6 electrons at −6.56 eV (−9.59 to −3.64); O 2p, 4.5 electrons at −4.59 eV (−8.70 to −1.73). Energies are from the valence-band top, and states are counted down to −12 eV. A shell may have gaps between its marks, and a little weight in a distant band can pull either one far out.", "A run for this analysis departs from the ground state's: the gap between the same k-points is 1.21 eV in place of 1.69. So one of the two isn't converged, or they are in different states. For that reason its figures, which follow, don't count as the crystal's values. States within 0.3 eV of the valence-band top: 65% Co 3d, 14% O 2p, 12% N 2p, 3% C 2p, 2% H 1s and 4% in other orbitals. The highest filled state itself is 38% Co 3d, 24% N 2p, 23% O 2p, 5% H 1s, 4% C 2p and 6% in other orbitals. States within 0.3 eV of the conduction-band bottom: 91% Co 3d, 6% O 2p and 2% C 2p. The lowest empty state itself is 91% Co 3d, 6% O 2p and 2% C 2p. The analysis covers only N 2p, H 1s, Co 3d, C 2p and O 2p, so any other shell, such as the s of Co, counts among the other orbitals, however large its part. The other spin's edge lies 0.17 eV below the top and 2.49 eV above the bottom. The top and the bottom have opposite spins.", "The remaining notes are on the crystal's structure and ground state.", "The magnetic order is undecided, since the lowest states are too close to rank with confidence.", "With one of its ions in another spin state, the crystal lies lower than in the state to which the values belong."]}, "run_times": {"this_property": ["Our DFT code, r²SCAN+rVV10 single point with density of states, 2 runs (55 atoms, 504-point k-mesh for the density of states, spin-polarised): 4.2 min (100 k-points) and 6.4 min (48 k-points) on 16 vCPUs."]}}